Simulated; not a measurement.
{"formula": "C4H10Cl4HfSe2", "space_group": "P2_1", "property": "refractive index and optical absorption", "method": {"name": "r²SCAN+rVV10 by independent particles, moved to HSE06's gap, without excitons, local fields, phonons or spin–orbit coupling", "program": "dft", "known_error": "In our tests on three crystals of molecules or rare-gas atoms the refractive index was 6 to 9% too high, partly because their relaxed cells are denser than the measured ones."}, "notes": ["The onsets rest on HSE06's gap, which is too narrow in such crystals, and leave out excitons, which lower a real edge and so take back much of that error, or reverse it. In our two tests, that gap lay 0.3 and 0.4 eV above the measured edge of absorption.", "The remaining notes are on the crystal's structure and ground state.", "In a crystal of molecules, the gap in r²SCAN+rVV10 was typically 35 to 45% narrower than by G₀W₀ in our tests."], "values": {"refractive_index_at_long_wavelengths": 1.81, "electronic_permittivity": 3.27, "refractive_index_at_589_nm": 1.85, "refractive_index_at_589_nm_by_polarisation": {"at 30° from c": 1.83, "along b": 1.83, "at 56° from a": 1.88}, "birefringence_at_long_wavelengths": 0.049, "birefringence_at_589_nm": 0.055, "abbe_number": 29, "onset_of_direct_absorption_at_1_per_μm_eV": 4.57, "onset_above_band_gap_eV": 0.01, "onset_of_direct_absorption_at_10_per_μm_eV": 4.73, "direct_absorption_at_589_nm_per_μm": 0, "efficiency_of_an_ideal_solar_cell_0.5_μm_thick_by_direct_absorption_percent": 0.0}, "structure": {"cell": {"a": 7.407, "b": 11.528, "c": 8.067, "beta": 116.03}, "sites": [["Hf", "2a", 0.1816, -0.0008, 0.2578], ["C", "2a", 0.0253, 0.0882, 0.7456], ["C", "2a", 0.3083, 0.3542, 0.6537], ["C", "2a", 0.3994, 0.8813, 0.9517], ["C", "2a", 0.449, 0.0077, 0.9503], ["H", "2a", 0.0582, 0.1225, 0.6362], ["H", "2a", -0.0116, -0.0035, 0.7265], ["H", "2a", 0.0973, 0.6364, 0.2472], ["H", "2a", 0.2198, 0.3063, 0.7081], ["H", "2a", 0.2474, 0.8602, 0.8508], ["H", "2a", 0.2762, 0.4465, 0.6462], ["H", "2a", 0.2822, 0.3211, 0.5186], ["H", "2a", 0.4049, 0.5312, 0.9398], ["H", "2a", 0.4489, 0.0313, 0.819], ["H", "2a", 0.504, 0.8274, 0.9235], ["Se", "2a", 0.2584, 0.1136, 0.981], ["Se", "2a", 0.4096, 0.825, 0.1846], ["Cl", "2a", 0.0361, 0.6504, 0.7443], ["Cl", "2a", 0.0772, 0.3957, 0.9939], ["Cl", "2a", 0.1996, 0.8725, 0.4938], ["Cl", "2a", 0.4891, 0.0998, 0.442]], "relaxed_in": "r²SCAN+rVV10", "starting_structure": "a measured one from the Crystallography Open Database"}, "ground_state": {"method": "r²SCAN+rVV10", "program": "dft", "energy_above_hull_meV_per_atom": 53, "magnetic_order": "none"}, "notes_on_the_results": {"notes": ["Every transition is moved up by 0.79 eV, which makes the least direct gap 4.56 eV, as in HSE06. That is also its band gap.", "The transition across r²SCAN+rVV10's least direct gap, at Γ, is weak: its Kane energy 2|p|²/m is 0.18 eV, as a mean over polarisations. The first transition at that point whose mean Kane energy is 1 eV or more lies 1.54 eV higher.", "Some polarisation reaches 1 per μm at 4.56 eV, and at 4.76 eV all of them do, a spread of 0.20 eV. The first polarisation lies along b and the last at 3° from a, 90° apart.", "Up to 12 eV, the mean ε₂, smoothed by 0.1 eV, has peaks of 1.2 at 5.0 eV, 3.4 at 6.2 eV and 3.8 at 9.6 eV."]}, "run_times": {"this_property": ["HSE06 single point with band energies (42 atoms, 12 k-points, bands at 6 k-points): 45 s on 32 vCPUs (Intel Xeon).", "r²SCAN+rVV10 single point with independent-particle optics (42 atoms, 32 k-points, 252 bands, k·p interpolation between the k-points): 1.9 min on 16 vCPUs (Intel Xeon).", "r²SCAN+rVV10 single point with independent-particle optics (42 atoms, 32 k-points, 1 k-point for the optics, 84 empty bands): 59 s on 16 vCPUs (Intel Xeon).", "Together these used 70 vCPU-minutes."]}}